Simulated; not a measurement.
{"formula": "Li2PdF5", "space_group": "Cmcm", "property": "a calculation that gave no result", "of": {"calculation": "magnetocrystalline anisotropy", "settings": {"functional": "r2SCAN", "self-consistent": false}}, "method": {"name": "magnetocrystalline anisotropy, for the crystal as relaxed in r²SCAN", "program": "dft"}, "notes": ["The remaining notes are on the crystal's structure and ground state.", "r²SCAN can choose the wrong magnetic order, or give one to a crystal that really has none."], "caution": "The crystal's structure or ground state is in some doubt; see the notes after the results.", "structure": {"cell": {"a": 4.209, "b": 9.752, "c": 9.748}, "sites": [["Li", "8f", 0, 0.1196, 0.0819], ["Pd", "4c", 0, 0.7871, 0.25], ["F", "4c", 0, 0.2489, 0.25], ["F", "8f", 0, 0.0729, 0.6069], ["F", "8f", 0, 0.3478, 0.602]], "relaxed_in": "r²SCAN", "starting_structure": "a calculated one from the Alexandria database"}, "ground_state": {"method": "r²SCAN", "program": "dft", "energy_above_hull_meV_per_atom": 47, "magnetic_order": "antiferromagnetic"}, "notes_on_the_results": {"notes": ["The anisotropy is not settled, since second variation couldn't be solved, and self-consistent runs alone aren't made for an order of so low a symmetry. The finest k-mesh has 24 points, with a smearing of 0.05 eV.", "The remaining notes are on the crystal's structure and ground state.", "Without a U, the gap in r²SCAN of a compound with moments on an open d shell can be several times too narrow."]}, "run_times": {"this_calculation": ["r²SCAN single point with force-theorem magnetic anisotropy, stopped by an error (32 atoms, 24 k-points, spin-polarised): 21 s on 16 vCPUs (AMD EPYC).", "r²SCAN single point (32 atoms, 24 k-points, spin-polarised): 7 s on 16 vCPUs (AMD EPYC).", "pymatgen, Ewald sums of magnetic dipoles: 2 s on 4 vCPUs (AMD EPYC).", "Together these used 7.6 vCPU-minutes."]}}